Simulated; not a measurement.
{"subject": "Diffusion of one Co adatom on Rh(111)", "series": ["Adatoms on Rh(111), in which the adatom changes", "Co adatoms on metals' close-packed faces, in which the substrate's metal changes"], "substrate": "The cell has Rh₆₄ and one adatom, in 10.69 × 10.69 Å at 60°, and is 22.1 Å high. It was cut from the fcc crystal (a = 3.780 Å in PBEsol), with close-packed rows along x, and its lowest 32 atoms are held. The clean slab was relaxed in each semilocal method, also from one random shake, which found nothing lower by over 0.02 eV. No other reconstruction was tried, whatever the real face does.", "method": {"PBEsol": "Plane-wave PAW in the DFT code, with a cutoff of 420 eV (the middle of a smooth one), 3 × 3 k-points centred on Γ, Gaussian smearing of 0.15 eV extrapolated to zero, and a dipole correction. Spin is collinear, with a free moment. Each site and saddle is converged to 0.03 eV/Å on DFT's own forces, and each saddle's DFT curvature along its path is negative or nearly zero, unless a doubt says otherwise. Forces had an SCF tolerance of 1e-6 eV an atom, which is looser than the default. Each energy had the default, and the program's search for lower electronic states. In a magnetic slab that search keeps the order of the slab's moments.", "r²SCAN+rVV10": "Converged in the same way at its own lattice constant (+0.2%), with a cutoff of 510 eV. Its points began at PBEsol's, and it had no search of its own for other sites or paths.", "RPBE": "Converged in the same way at its own lattice constant (+1.9%), with a cutoff of 420 eV. Its points began at PBEsol's, and it had no search of its own for other sites or paths.", "search": "The learned potential PET-OMat-S v1.0.0, corrected to this case's 11 PBEsol points, proposed the structures. From 6 unlike places it found 2 sites and traced 2 paths between sites, and 4 exchanges with one surface atom, of which DFT followed the lowest if it came within about 0.6 eV of the hops. Every energy here is DFT's, but which sites a saddle joins, and the stability of each point in other directions, rest on that corrected potential. An exchange that DFT didn't follow can still end far below the adatom's lowest site.", "left_out": "The energies have no zero-point or thermal part, and no spin–orbit coupling. The cell is neutral, and the surface has no defects but those named."}, "known_errors": ["Against 87 measured barriers on flat faces, mostly of metals, r²SCAN+rVV10's median error is 26% (0.08 eV), more often too high than too low, which misses our mark of 20%. Between cases that share an adatom or a substrate and differ by over 0.1 eV, it has the right order in 169 of 186 pairs, with a mean error of 47% of the mean difference. The measurements have errors too, and those of different laboratories sometimes differ severalfold. On the 67 that all three have, the median errors are 25% in r²SCAN+rVV10, 26% in PBEsol and 19% in RPBE.", "Against 26 measured adsorption energies of metal atoms, nearly all on metals, r²SCAN+rVV10's median error is 26% (0.53 eV; always guessing the measured median gives 15%), and it binds too strongly in 21. That misses our mark of 10%.", "A harder search from other starts, begun on another potential, was made for 24 random cases of this sort. It changed none of 31 barriers by over 0.03 eV, and 2 more had a value in only one of the searches. Rearranged structures are only met by chance, and it met one over 0.1 eV below the usual search's lowest in 1 of those cases. In one its lowest site was 1.6 eV (20%) higher.", "In 15 random cases on flat metals, two more layers with a finer k-mesh and more vacuum changed barriers by a mean of 0.01 eV (2% of their mean size) and at most 0.03 eV, and adsorption energies by a mean of 0.04 eV (1% or less of their mean size) and at most 0.14 eV. In 1 case the larger cell gave no barrier. In one more the two cells' lowest sites were unlike structures, 2.8 eV apart.", "In 11 random cases on flat metals, a wider cell changed barriers by a mean of 0.01 eV (3% of their mean size) and at most 0.07 eV, and adsorption energies by a mean of 0.04 eV (1% of their mean size) and at most 0.11 eV. In one more the two cells' lowest sites were unlike structures, 1.1 eV apart."], "meanings": "An adsorption energy is from the clean slab and the free atom, and is negative where the atom binds. A barrier for hopping is the highest saddle on the lowest route that was found from the adatom's lowest site to a copy of it, less that site's energy. A structure counts as rearranged, and not as a site, if an atom of the slab has left its place, or if the adatom lies over 2 Å below where it would touch the slab from above (by covalent radii).", "doubts": ["Some of these results are doubtful; see the notes after them."], "energies_eV": {"barrier for hopping, in the easiest direction": {"PBEsol": 0.208, "r²SCAN+rVV10": 0.128, "RPBE": 0.159}, "adsorption energy": {"PBEsol": -4.402, "r²SCAN+rVV10": -3.816, "RPBE": -3.19}}, "agreement_between_methods": ["The barrier for hopping spans 0.080 eV among these 3 methods, or 48% of their mean size.", "The adsorption energy spans 1.212 eV among these 3 methods, or 32% of their mean size.", "They agree on the sign of each energy that more than one of them gives."], "rates_per_second": {"about": "At 25, 100, 250 and 400 °C, for crossing one copy of that saddle from the site that its barrier counts from, by transition-state theory with no tunnelling or recrossing. Every method takes PBEsol's prefactors, which treat the adatom alone, on a held slab, as a quantum harmonic oscillator. The prefactors haven't been checked against measurements, and an error of 0.1 eV in a barrier changes a rate 49-fold at 25 °C and 5.6-fold at 400 °C.", "hopping, in the easiest direction": {"prefactor": "3.1e12, 3.1e12, 3.1e12, 3.1e12 (from vibrations of 3.8, 3.8 and 6.8 THz at the site, and 4.6 and 6.9 THz across the saddle)", "note": "The barrier is under 3 kT from 250 °C in r²SCAN+rVV10, and from 400 °C in RPBE. The motion is then no longer by separate hops, and the rate is only a scale.", "PBEsol": "9.5e8, 4.8e9, 3.1e10, 8.6e10", "r²SCAN+rVV10": "2.1e10, 5.8e10, 1.8e11, 3.4e11", "RPBE": "6.4e9, 2.2e10, 9.1e10, 2.0e11", "fastest_over_slowest": "23, 12, 5.9, 4"}}, "routes_in_PBEsol": {"barrier for hopping, in the easiest direction": "Routes of this height span the whole plane. On the corrected potential one of them has 2 moves, of 1.5 and 1.5 Å, and advances by (1.3, 2.3) Å."}, "sites_and_saddles_in_PBEsol": {"lowest site": {"place": "an hcp hollow (above an atom of the second layer)", "nearest_neighbours_A": "3 Rh at 2.33", "height_over_the_clean_slab's_outermost_atom_A": 1.7, "most_displaced_atom_of_the_slab": "Rh, by 0.10 Å", "adatom's_Bader_charge_e": 0.31, "adatom's_Hirshfeld_moment_muB": 2.17, "cell's_moment_muB": 3.24, "change_in_the_work_function_eV": -0.43, "atoms_around_the_adatom_A": "Co 0.00 0.00 0.00; Rh 1.41 0.82 -1.66; Rh 0.00 -1.63 -1.66; Rh -1.42 0.82 -1.66; Rh 2.68 -1.55 -1.69; Rh 0.00 3.10 -1.69; Rh -2.68 -1.55 -1.69; Rh 0.00 0.00 -3.83"}, "saddle of the hop": {"energy_over_the_lowest_site_eV": 0.208, "place": "a bridge", "nearest_neighbours_A": "2 Rh at 2.27", "height_over_the_clean_slab's_outermost_atom_A": 1.76, "most_displaced_atom_of_the_slab": "Rh, by 0.11 Å", "adatom's_Bader_charge_e": 0.31, "adatom's_Hirshfeld_moment_muB": 2.16, "cell's_moment_muB": 2.81, "change_in_the_work_function_eV": -0.48, "adatom's_rough_share_of_the_motion_along_the_path": 0.96, "atoms_around_the_adatom_A": "Co 0.00 0.00 0.00; Rh 0.76 -1.23 -1.75; Rh -0.69 1.27 -1.75; Rh -1.93 -1.11 -1.70; Rh 2.03 1.17 -1.71; Rh -0.62 -3.47 -1.76; Rh -3.31 1.19 -1.76; Rh 0.72 0.42 -3.91; Rh 3.41 -1.13 -1.76; Rh 0.72 3.52 -1.76"}, "other site 1": {"energy_over_the_lowest_site_eV": 0.084, "place": "an fcc hollow (above no atom of the second layer)", "nearest_neighbours_A": "3 Rh at 2.34", "height_over_the_clean_slab's_outermost_atom_A": 1.76, "most_displaced_atom_of_the_slab": "Rh, by 0.08 Å", "adatom's_Bader_charge_e": 0.32, "adatom's_Hirshfeld_moment_muB": 2.13, "cell's_moment_muB": 3.1, "change_in_the_work_function_eV": -0.46, "atoms_around_the_adatom_A": "Co 0.00 0.00 0.00; Rh 1.39 -0.80 -1.71; Rh 0.00 1.60 -1.71; Rh -1.39 -0.80 -1.71; Rh 2.68 1.55 -1.75; Rh 0.00 -3.10 -1.75; Rh -2.68 1.55 -1.75; Rh 1.33 0.77 -3.90; Rh 0.00 -1.54 -3.90; Rh -1.33 0.77 -3.90"}}, "clean_surface": {"work_function_eV": {"PBEsol": 5.29, "r²SCAN+rVV10": 5.21, "RPBE": 4.95}, "top_layer's_d_band_centre_from_the_Fermi_level_eV": {"PBEsol": {"Rh": -1.87}}, "largest_Hirshfeld_moment_of_an_atom_muB": {"PBEsol": 0.0, "r²SCAN+rVV10": 0.5, "RPBE": 0.0}}, "free_atom": {"moment_muB": {"PBEsol": 3.0, "r²SCAN+rVV10": 3.0, "RPBE": 3.0}}, "notes_on_the_results": {"doubts": ["The clean slab is magnetic in r²SCAN+rVV10 (up to 0.50 μB on an atom), but not in PBEsol and RPBE. That magnetism may be an error of the functional, which its values then carry."]}, "run_times": ["r²SCAN+rVV10 relaxation of a bulk metal in the DFT code (1 atoms): 9 s on 8 vCPUs (AMD EPYC).", "r²SCAN+rVV10 relaxation of a clean slab (64 atoms): 1,197 s on 16 vCPUs (AMD EPYC).", "PBEsol relaxation of a bulk metal in the DFT code (1 atoms): 8 s on 8 vCPUs (AMD EPYC).", "PBEsol relaxation of a clean slab, 2 runs (64 atoms): 31 to 162 s each on 16 vCPUs (AMD EPYC).", "search for sites and paths on the learned potential PET-OMat-S v1.0.0 (65 atoms): 130 s on 8 vCPUs (AMD EPYC).", "PBEsol single points that steer the search in the DFT code, 2 runs (65 atoms): 127 to 132 s each on 16 vCPUs (AMD EPYC, Intel Xeon 6975P-C).", "search for sites and paths on the learned potential PET-OMat-S v1.0.0, corrected to the DFT points so far, 2 runs (65 atoms): 105 to 190 s each on 8 vCPUs (AMD EPYC).", "PBEsol points that settle a minimum, and its search for lower states, in the DFT code, 2 runs (65 atoms): 228 to 290 s each on 16 vCPUs (AMD EPYC, Intel Xeon 6975P-C).", "PBEsol points that settle a saddle, and its search for lower states, in the DFT code (65 atoms): 424 s on 16 vCPUs (Intel Xeon 6975P-C).", "PBEsol single point of a clean slab, with the search for lower states, in the DFT code (64 atoms): 168 s on 16 vCPUs (AMD EPYC).", "PBEsol states of a free atom in the DFT code (1 atoms): 26 s on 8 vCPUs (AMD EPYC).", "PBEsol single points for the adatom's vibrations in the DFT code, 2 runs (65 atoms): 353 to 412 s each on 16 vCPUs (Intel Xeon 6975P-C).", "r²SCAN+rVV10 single point of a clean slab, with the search for lower states, in the DFT code (64 atoms): 335 s on 16 vCPUs (AMD EPYC).", "r²SCAN+rVV10 states of a free atom in the DFT code (1 atoms): 152 s on 8 vCPUs (AMD EPYC).", "r²SCAN+rVV10 points that settle a minimum, and its search for lower states, in the DFT code, 2 runs (65 atoms): 953 to 970 s each on 16 vCPUs (AMD EPYC, Intel Xeon).", "r²SCAN+rVV10 points that settle a saddle, and its search for lower states, in the DFT code (65 atoms): 7,592 s on 16 vCPUs (Intel Xeon).", "RPBE relaxation of a bulk metal in the DFT code (1 atoms): 8 s on 8 vCPUs (AMD EPYC).", "RPBE relaxation of a clean slab, 2 runs (64 atoms): 42 to 255 s each on 16 vCPUs (AMD EPYC).", "RPBE single point of a clean slab, with the search for lower states, in the DFT code (64 atoms): 211 s on 16 vCPUs (AMD EPYC).", "RPBE states of a free atom in the DFT code (1 atoms): 30 s on 8 vCPUs (AMD EPYC).", "RPBE points that settle a minimum, and its search for lower states, in the DFT code, 2 runs (65 atoms): 437 to 454 s each on 16 vCPUs (Intel Xeon, Intel Xeon 6975P-C).", "RPBE points that settle a saddle, and its search for lower states, in the DFT code (65 atoms): 697 s on 16 vCPUs (AMD EPYC 9755)."]}